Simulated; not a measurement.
{"formula": "CsY2InS4", "space_group": "P-6m2", "property": "refractive index and optical absorption", "method": {"name": "r²SCAN+rVV10 by independent particles, moved to HSE06's gap, without excitons, local fields, phonons or spin–orbit coupling", "program": "dft", "known_error": "In our tests on 54 crystals with direct gaps over 1.2 eV, it missed the refractive index measured below the gap by 3% on average, while Abbe numbers were about a quarter too high, and absorption near the edge was often only half the measured."}, "notes": ["The onsets share the error of HSE06's gap. In our tests on 150 semiconductors to which it gave 1 to 4 eV, HSE06 missed the measured gap by 0.3 eV on average, and was up to about 1 eV too narrow in ionic ones.", "The remaining notes are on the crystal's structure and ground state.", "The gap in r²SCAN+rVV10 is typically 20 to 30% too narrow, by our tests."], "caution": "Some of these results are doubtful; see the notes after them.", "structure": {"cell": {"a": 4.009, "c": 15.467}, "sites": [["Cs", "1a", 0, 0, 0], ["Y", "2h", "1/3", "2/3", 0.2606], ["In", "1f", "2/3", "1/3", 0.5], ["S", "2g", 0, 0, 0.3572], ["S", "2i", "2/3", "1/3", 0.1643]], "relaxed_in": "r²SCAN+rVV10", "starting_structure": "a calculated one from the Open Quantum Materials Database"}, "values": {"refractive_index_at_long_wavelengths": 2.44, "electronic_permittivity": 5.95, "refractive_index_at_589_nm": 2.62, "refractive_index_at_589_nm_by_polarisation": {"across c": 2.61, "along c": 2.64}, "birefringence_at_long_wavelengths": 0.024, "birefringence_at_589_nm": 0.03, "abbe_number": null, "onset_of_direct_absorption_at_1_per_μm_eV": 2.89, "onset_above_band_gap_eV": 0.67, "onset_of_direct_absorption_at_10_per_μm_eV": 3.24, "direct_absorption_at_589_nm_per_μm": 0, "efficiency_of_an_ideal_solar_cell_0.5_μm_thick_by_direct_absorption_percent": 4.3}, "ground_state": {"method": "r²SCAN+rVV10", "program": "dft", "energy_above_hull_meV_per_atom": 49, "magnetic_order": "none"}, "notes_on_the_results": {"notes": ["Every transition is moved up by 0.52 eV, which makes the least direct gap 2.88 eV, as in HSE06. The band gap in HSE06 is 2.22 eV, and without phonons nothing is absorbed between the two.", "The transition across r²SCAN+rVV10's least direct gap, at L, is weak: its Kane energy 2|p|²/m is 0.69 eV, as a mean over polarisations (0.00 across c and 2.1 along c). The first transition at that point whose mean Kane energy is 1 eV or more lies 1.03 eV higher.", "Some polarisation reaches 1 per μm at 2.88 eV, and at 2.96 eV all of them do, a spread of 0.08 eV. By axis, it is first reached at 2.96 eV across c and 2.88 eV along c.", "Up to 10 eV, the mean ε₂, smoothed by 0.1 eV, has peaks of 4.2 at 3.4 eV, 11 at 4.6 eV, 10 at 5.5 eV and 6.8 at 6.9 eV.", "The mean index rises by 0.1774 from 656 to 486 nm, for an Abbe number of 9.2, which doesn't count, since with phonons the crystal would absorb some of that light across its indirect gap.", "Sunlight (AM1.5G) offers 10.3 mA/cm² above the band gap of 2.22 eV, of which a film 500 nm thick on a mirror, with no reflection at its front, absorbs 2.5 by direct transitions. With only the radiative loss of a perfect absorber with that gap, a film's efficiency would be 4.3%. With so indirect a gap a real film also absorbs with a phonon's help, as silicon does, and could be far more efficient."]}, "run_times": {"this_property": ["HSE06 single point with band energies (8 atoms, 72 k-points, bands at 1 k-point): 26 s on 16 vCPUs (Intel Xeon).", "r²SCAN+rVV10 single point with independent-particle optics (8 atoms, 98 k-points, 84 bands, k·p interpolation between the k-points): 63 s on 4 vCPUs (Intel Xeon).", "r²SCAN+rVV10 single point with independent-particle optics (8 atoms, 98 k-points, 1 k-point for the optics, 25 empty bands): 25 s on 4 vCPUs (Intel Xeon).", "Together these used 13 vCPU-minutes."]}}